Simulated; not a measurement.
{"formula": "Hg5Se4S", "space_group": "R3m", "property": "band gap", "method": {"name": "HSE06, without phonons or spin–orbit coupling, but for the values that name the coupling", "program": "dft", "known_error": "In our tests HSE06 closed several narrow gaps, of up to 0.3 eV, and an optical one of 0.75 eV. A zero can also be false where the real crystal has a lower symmetry."}, "notes": ["The calculation keeps the crystal's symmetry, so it could miss a gap that needs orbitals or charges to order, or atoms to pair."], "caution": "The crystal's structure or ground state is in some doubt; see the notes after the results.", "values": {"band_gap_eV": 0.0, "band_gap_with_spin_orbit_eV": 0.0}, "structure": {"cell": {"a": 4.307, "c": 52.841}, "sites": [["Hg", "3a", 0, 0, 0], ["Hg", "3a", 0, 0, 0.1977], ["Hg", "3a", 0, 0, 0.3956], ["Hg", "3a", 0, 0, 0.5987], ["Hg", "3a", 0, 0, 0.7966], ["Se", "3a", 0, 0, 0.1475], ["Se", "3a", 0, 0, 0.5485], ["Se", "3a", 0, 0, 0.7464], ["Se", "3a", 0, 0, 0.9495], ["S", "3a", 0, 0, 0.3473]], "relaxed_in": "r²SCAN+rVV10", "starting_structure": "a calculated one from the Alexandria database"}, "ground_state": {"method": "r²SCAN+rVV10", "program": "dft", "energy_above_hull_meV_per_atom": 32, "band_gap_eV": 0.0, "band_gap_with_spin_orbit_eV": 0.0, "magnetic_order": "none"}, "notes_on_the_results": {"notes": ["The bands touch, cross or nearly do, so any gap is under 0.05 eV.", "The band edges aren't followed once the gap has closed, so how far the bands overlap or have crossed is unknown.", "When HSE06 is made self-consistent with spin–orbit coupling, any gap is still under 0.05 eV.", "The remaining notes are on the crystal's structure and ground state.", "The ground state's bands, in r²SCAN+rVV10, touch or overlap only slightly, and that functional can close a real gap."]}, "run_times": {"this_property": ["HSE06 single point with band energies (10 atoms, 64 k-points, bands at 1 k-point): 88 s on 16 vCPUs (AMD EPYC).", "HSE06+SOC single point with band energies (10 atoms, 64 k-points, bands at 1 k-point): 3.6 min on 32 vCPUs (AMD EPYC).", "Together these used 2.3 vCPU-hours."]}}